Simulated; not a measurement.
{"formula": "SrAg2NpCl8", "space_group": "P-1", "property": "refractive index and optical absorption", "method": {"name": "r²SCAN+rVV10 by independent particles, moved to HSE06's gap, without excitons, local fields, phonons or spin–orbit coupling", "program": "dft", "known_error": "We have no test on magnets, and in our tests on 54 other crystals with direct gaps over 1.2 eV, it missed the refractive index measured below the gap by 3% on average."}, "notes": ["Spin–orbit coupling, which is left out, splits a partly filled f shell, and may change the gap and this spectrum markedly.", "The onsets share the error of HSE06's gap. We have no test on such magnets, and in our tests on four magnetic dioxides of actinides HSE06 missed the measured gap by 0.3 eV on average.", "Coordinates of k are in the reciprocal axes of the conventional cell.", "The remaining notes are on the crystal's structure and ground state.", "A partly filled 5f shell has several states in r²SCAN, and a calculation can end in one that is up to 0.1 eV per atom above the lowest, with another gap and another ranking of the magnetic orders.", "The ground state's moments on neptunium are the spins alone, without the orbital moments that spin–orbit coupling brings. The real moments on neptunium, and their order, may be quite different, or they may vanish.", "r²SCAN puts the filled 5f levels of neptunium too high and the empty ones too low, so the real gap may be much wider than r²SCAN's, as it was by 1.5 to 2 eV in our tests of three dioxides.", "r²SCAN+rVV10 can choose the wrong magnetic order, or give one to a crystal that really has none."], "caution": "Some of these results are doubtful; see the notes after them.", "values": {"refractive_index_at_long_wavelengths": 1.86, "electronic_permittivity": 3.47, "refractive_index_at_589_nm": 1.93, "refractive_index_at_589_nm_by_polarisation": {"at 26° from b": 1.85, "at 29° from c": 1.92, "at 41° from a": 2.02}, "birefringence_at_long_wavelengths": 0.106, "birefringence_at_589_nm": 0.169, "abbe_number": null, "onset_of_direct_absorption_at_1_per_μm_eV": 2.46, "onset_above_band_gap_eV": 0.02, "onset_of_direct_absorption_at_10_per_μm_eV": 5.24, "direct_absorption_at_589_nm_per_μm": 0, "efficiency_of_an_ideal_solar_cell_0.5_μm_thick_by_direct_absorption_percent": 12.1}, "structure": {"cell": {"a": 6.416, "b": 6.413, "c": 8.555, "alpha": 70.53, "beta": 89.52, "gamma": 79.17}, "sites": [["Ag", "2i", 0.5148, 0.2813, 0.2003], ["Sr", "1a", 0, 0, 0], ["Np", "1b", 0, 0, 0.5], ["Cl", "2i", 0.0793, 0.2768, 0.2045], ["Cl", "2i", 0.1305, 0.2292, 0.6673], ["Cl", "2i", 0.3763, 0.7636, 0.5103], ["Cl", "2i", 0.4182, 0.7399, 0.0815]], "relaxed_in": "r²SCAN+rVV10", "starting_structure": "a calculated one from the Alexandria database"}, "ground_state": {"method": "r²SCAN+rVV10", "program": "dft", "energy_above_hull_meV_per_atom": 56, "magnetic_order": "ferromagnetic", "kind_of_order_is_decided_in_this_method": false}, "notes_on_the_results": {"notes": ["Every transition is moved up by 1.24 eV, which makes the least direct gap 2.44 eV, as in HSE06. That is also its band gap.", "The transition across r²SCAN+rVV10's least direct gap, at the zone-boundary point k = (0.5, 0.5, 0.5), is weak: its Kane energy 2|p|²/m is 0.04 eV, as a mean over polarisations. No transition at that point up to 3.0 eV higher has a mean Kane energy of 1 eV.", "Some polarisation reaches 1 per μm at 2.44 eV, and at 3.24 eV all of them do, a spread of 0.80 eV. The first polarisation lies at 49° from a and the last at 16° from c, 62° apart. In between, the strongest absorption falls back to 2.0 per μm, at 3.12 eV.", "Up to 9 eV, the mean ε₂, smoothed by 0.1 eV, has peaks of 0.47 at 2.7 eV, 0.53 at 3.6 eV and 2.3 at 6.2 eV.", "The mean index rises by 0.0898 from 656 to 486 nm, for an Abbe number of 10.4, which doesn't count, since the crystal absorbs at or near those wavelengths.", "Sunlight (AM1.5G) offers 6.9 mA/cm² above the band gap of 2.44 eV, of which a film 500 nm thick on a mirror, with no reflection at its front, absorbs 6.1. With only the radiative loss of a perfect absorber with that gap, a film's efficiency would be 12.1%. That is as uncertain as the absorption near the edge.", "The shift exceeds the gap that it corrects, so the strength of the absorption near the edge is uncertain. Where that absorption is strong, the index is uncertain too, even at long wavelengths. In a magnet one shift for all transitions is crude, and those within an ion's own shell, which colour many such crystals, are missing. With Np, spin–orbit coupling could lower the edge by anything from almost nothing to about 1.2 eV, and no value from this spectrum is corrected for that. If p, d or f levels of Np form a band edge, spin–orbit coupling mixes them, which can brighten a weak or forbidden transition, though not one that parity forbids, and can shrink the spread between polarisations. r²SCAN+rVV10 misplaces the f levels of Np, so the transitions from or to them are unreliable.", "The remaining notes are on the crystal's structure and ground state.", "The crystal's relaxation moved far from the starting structure.", "The magnetic order is undecided, since the lowest states are too close to rank with confidence."]}, "run_times": {"this_property": ["HSE06 single point with band energies, 2 runs (12 atoms, 24 k-points, bands at 6 k-points, spin-polarised): 3.4 to 3.9 min each on 16 vCPUs (AMD EPYC).", "PBEsol+U single point, with its SCF unconverged (12 atoms, 12 k-points, spin-polarised): 50 s on 4 vCPUs (Intel Xeon).", "PBEsol+U single point, 2 runs (12 atoms, 12 k-points, spin-polarised): 14 s to 2.2 min each on 4 vCPUs (Intel Xeon).", "PBEsol+U search for the lowest filling of the orbitals (12 atoms, 12 k-points, spin-polarised, light settings): 2.2 min on 4 vCPUs (Intel Xeon).", "r²SCAN+rVV10 single point with independent-particle optics, 2 runs (12 atoms, 144 k-points, spin-polarised): 4.0 min (1 k-point for the optics, 36 empty bands) and 14 min (76 empty bands, k·p interpolation between the k-points) on 16 vCPUs (Intel Xeon).", "Together these used 7.1 vCPU-hours."]}}